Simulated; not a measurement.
{"formula": "KPH2S2", "space_group": "C2/c", "property": "phonon spectrum", "method": {"name": "harmonic phonons by finite displacements in r²SCAN", "program": "The DFT code for the forces and phonopy 4.13 for the dynamical matrices, with our own scripts for the force constants, their interpolation and the sums", "known_error": "In our tests of r²SCAN on insulators without moments, the highest optical frequency at Γ, without any longitudinal shift, was typically 1.3% from the measured one (91 crystals) and the entropy at 298 K 1.2% (62), with nine in ten within about 6 and 4%, but one soft polar mode was 30% too low. Those tests had phonopy's usual interpolation, and not this one, which hasn't been tested against measurement. It's least sure for the softest sound waves, which it can make too stiff or too soft, and so for the displacements, above all in layers, chains or molecules."}, "notes": ["The force constants are from frozen waves at 6 distinct wavevectors, on a superlattice that is at least 12 Å across.", "The LO–TO splitting is from Born charges and ε∞ found by perturbation theory with r²SCAN.", "The optical frequencies at Γ are without the shift of the longitudinal modes.", "The sums over the modes are given whether or not the crystal survives to each temperature, and leave out anharmonicity and thermal expansion.", "An instability between the calculated wavevectors could be missed, as could a weak one to a uniform strain.", "The Debye temperature is that of a Debye spectrum with the same mean frequency, and can lie far from the usual one, which rests on the sound waves.", "Wavevectors q are in the reciprocal axes of the conventional cell.", "The remaining notes are on the crystal's structure and ground state.", "The gap in r²SCAN is typically 20 to 30% too narrow, by our tests."], "caution": "Some of these results are doubtful; see the notes after them.", "structure": {"cell": {"a": 9.005, "b": 8.418, "c": 7.9, "beta": 117.35}, "sites": [["K", "4e", 0, 0.1096, 0.25], ["P", "4e", 0, 0.6623, 0.25], ["H", "8f", 0.0892, 0.4442, 0.9013], ["S", "8f", 0.1629, 0.2153, 0.6949]], "relaxed_in": "r²SCAN", "starting_structure": "a calculated one, made by putting other elements into a structure from the Materials Project or the Crystallography Open Database and relaxing it with the learned potential PET-OMat"}, "values": {"has_imaginary_modes": null, "highest_frequency_cm-1": 2385, "optical_frequencies_at_gamma_cm-1": [39, 49, 65, 68, 73, 92, 96, 100, 114, 124, 130, 131, 133, 157, 160, 254, 255, 548, 549, 602, 608, 621, 626, 832, 836, 946, 951, 1089, 1098, 2376, 2378, 2381, 2382], "highest_longitudinal_frequency_at_gamma_cm-1": 2385, "frequencies_at_zone_boundary_cm-1": {"q = (1, 0, 0)": [16, 39, 42, 47, 62, 62, 90, 92, 94, 105, 114, 116, 124, 127, 131, 135, 142, 144, 250, 250, 550, 550, 606, 607, 635, 637, 834, 839, 948, 949, 1088, 1102, 2376, 2378, 2383, 2384], "q = (0, 0, 1/2)": [21, 21, 36, 36, 55, 55, 68, 68, 80, 80, 120, 120, 124, 124, 149, 149, 158, 158, 254, 254, 548, 548, 605, 605, 626, 626, 834, 834, 949, 949, 1095, 1095, 2378, 2378, 2382, 2382], "q = (1/2, 1/2, 0)": [28, 34, 43, 52, 52, 60, 83, 87, 103, 105, 105, 105, 125, 127, 130, 140, 146, 152, 254, 254, 549, 549, 605, 607, 634, 634, 833, 837, 949, 953, 1094, 1096, 2377, 2377, 2383, 2383], "q = (1, 0, 1/2)": [36, 36, 48, 48, 69, 69, 80, 80, 106, 106, 116, 116, 124, 124, 132, 132, 139, 139, 250, 250, 549, 549, 608, 608, 638, 638, 836, 836, 950, 950, 1096, 1096, 2377, 2377, 2384, 2384], "q = (1/2, 1/2, 1/2)": [36, 37, 41, 45, 61, 62, 76, 79, 96, 98, 117, 118, 125, 126, 129, 139, 145, 153, 254, 254, 546, 550, 605, 609, 624, 642, 835, 835, 948, 956, 1088, 1102, 2376, 2378, 2382, 2384]}, "dispersion_cm-1": {"(ζ, 0, 0)": {"ζ = 0": [0, 0, 0, 39, 49, 65, 70, 73, 92, 96, 101, 114, 124, 131, 132, 133, 160, 176, 254, 255, 548, 549, 602, 608, 626, 647, 832, 836, 951, 961, 1089, 1098, 2376, 2378, 2381, 2382], "ζ = 1/2*": [33, 34, 47, 49, 51, 55, 85, 86, 90, 99, 100, 113, 124, 130, 130, 137, 148, 157, 253, 254, 549, 549, 605, 607, 632, 642, 833, 838, 951, 953, 1094, 1096, 2377, 2377, 2382, 2383], "ζ = 1": [16, 39, 42, 47, 62, 62, 90, 92, 94, 105, 114, 116, 124, 127, 131, 135, 142, 144, 250, 250, 550, 550, 606, 607, 635, 637, 834, 839, 948, 949, 1088, 1102, 2376, 2378, 2383, 2384]}, "(0, ζ, 0)": {"ζ = 0": [0, 0, 0, 39, 49, 65, 68, 73, 93, 96, 100, 114, 124, 130, 133, 149, 157, 160, 254, 259, 549, 555, 602, 608, 621, 626, 832, 836, 946, 951, 1089, 1102, 2376, 2378, 2381, 2385], "ζ = 1/2*": [18, 25, 45, 55, 57, 58, 75, 80, 92, 102, 105, 114, 121, 131, 136, 141, 152, 152, 251, 256, 549, 552, 603, 609, 628, 630, 833, 837, 945, 951, 1090, 1101, 2376, 2378, 2382, 2384], "ζ = 1": [16, 39, 42, 47, 62, 62, 90, 92, 94, 105, 114, 116, 124, 127, 131, 135, 142, 144, 250, 250, 550, 550, 606, 607, 635, 637, 834, 839, 948, 949, 1088, 1102, 2376, 2378, 2383, 2384]}, "(0, 0, ζ)": {"ζ = 0": [0, 0, 0, 39, 49, 65, 68, 73, 92, 96, 100, 114, 124, 131, 133, 153, 160, 170, 254, 255, 548, 549, 602, 608, 624, 626, 832, 836, 946, 951, 1089, 1098, 2377, 2378, 2381, 2382], "ζ = 1/4*": [11, 21, 26, 41, 46, 62, 68, 71, 82, 89, 112, 115, 124, 130, 139, 153, 159, 165, 254, 255, 548, 549, 603, 608, 625, 626, 833, 835, 948, 950, 1091, 1097, 2377, 2378, 2381, 2382], "ζ = 1/2": [21, 21, 36, 36, 55, 55, 68, 68, 80, 80, 120, 120, 124, 124, 149, 149, 158, 158, 254, 254, 548, 548, 605, 605, 626, 626, 834, 834, 949, 949, 1095, 1095, 2378, 2378, 2382, 2382]}}, "density_of_states": {"bin_width_cm-1": 200, "percent_of_modes": [50, 6, 6, 11, 11, 6, 0, 0, 0, 0, 0, 11]}, "mean_frequency_cm-1": 584, "mean_frequency_by_element_cm-1": {"K": 108, "P": 358, "H": 1321, "S": 199}, "debye_temperature_of_the_mean_frequency_K": 1121, "widest_gap_cm-1": 1274, "branch_groups": [{"branches": 18, "range_cm-1": [0, 178], "kinetic_energy_percent": {"S": 46, "K": 33, "P": 17}}, {"branches": 2, "range_cm-1": [250, 259], "kinetic_energy_percent": {"S": 77, "P": 20}}, {"branches": 2, "range_cm-1": [546, 555], "kinetic_energy_percent": {"S": 60, "P": 38}}, {"branches": 2, "range_cm-1": [602, 610], "kinetic_energy_percent": {"H": 77, "P": 18}}, {"branches": 2, "range_cm-1": [621, 660], "kinetic_energy_percent": {"P": 57, "S": 41}}, {"branches": 2, "range_cm-1": [832, 839], "kinetic_energy_percent": {"H": 99}}, {"branches": 2, "range_cm-1": [945, 968], "kinetic_energy_percent": {"H": 94}}, {"branches": 2, "range_cm-1": [1088, 1102], "kinetic_energy_percent": {"H": 97}}, {"branches": 4, "range_cm-1": [2376, 2385], "kinetic_energy_percent": {"H": 97}}], "zero_point_energy_meV_per_atom": 108.7, "vibrational_free_energy_meV_per_atom": {"50 K": 108, "100 K": 103, "200 K": 86, "298 K": 62, "600 K": -43, "1000 K": -230}, "vibrational_entropy_J_per_K_mol_atoms": {"50 K": 5.1, "100 K": 11.6, "200 K": 20.4, "298 K": 26.5, "600 K": 39.5, "1000 K": 50.4}, "isochoric_heat_capacity_J_per_K_mol_atoms": {"50 K": 7.3, "100 K": 11.2, "200 K": 14.3, "298 K": 16.6, "600 K": 20.3, "1000 K": 22.4}, "isochoric_specific_heat_at_298_K_J_per_g_K": 0.729, "mean_on_site_force_constant_N_per_m": {"K": 31, "P": 526, "H": 138, "S": 148}, "rms_displacement_along_one_axis_at_298_K_Å": null, "rms_displacement_along_one_axis_at_0_K_Å": null, "rms_displacement_by_axis_at_298_K_Å": null}, "ground_state": {"method": "r²SCAN", "program": "dft", "energy_above_hull_meV_per_atom": 0, "magnetic_order": "none"}, "notes_on_the_results": {"notes": ["For the interpolation, each force constant, apart from the dipoles' part, which is summed by Ewald's method, is shared among its pair's periodic images, with weights that fall as the seventh power of their distance, and the shares are then adjusted to meet Born and Huang's conditions of rotational invariance and zero stress. That leaves the modes at the superlattice's own wavevectors as they were calculated.", "The mode of 16 cm⁻¹ at the zone-boundary point q = (1, 0, 0) is within the calculation's noise of zero, and so might be imaginary.", "The zone's boundary is listed only where a wave doubles the cell. The softest mode there has 53% of its kinetic energy on S and 36% on P. H moves furthest.", "A mode at Γ or on the zone's boundary is too soft, beside the calculation's noise, to be sure of its frequency or that it's real, so the displacements are unsettled and may be far off, and the sums at 50 to 200 K are less sure than the rest.", "The dispersion's lines are in the reciprocal axes of the conventional cell, and run from Γ up to the wave that doubles the primitive cell. A point with * is interpolated, which is least sure for the lowest branches, and can make a real mode imaginary, or an imaginary one real. At ζ = 0 the longitudinal modes have their shift for that direction.", "The remaining notes are on the crystal's structure and ground state.", "The crystal's relaxation moved far from the starting structure."]}, "run_times": {"this_property": ["r²SCAN single point, 21 runs (12 atoms, 4×4×4 k-mesh): 15 to 24 s each on 4 vCPUs (Intel Xeon), summing to 8.0 min.", "r²SCAN single point, 64 runs (24 atoms, 32 k-points): 8 to 19 s each on 16 vCPUs (Intel Xeon), summing to 13 min.", "r²SCAN DFPT permittivity and Born charges with their ground state (12 atoms, 36 k-points, further k-points of its own for the field's response): 17 s on 16 vCPUs (Intel Xeon).", "phonopy, phonon spectrum and thermal properties from given force constants (12 atoms): 7 s on 4 vCPUs (Intel Xeon).", "phonopy, phonon spectrum and thermal properties from given force constants (12 atoms): 18 s on 1 vCPU (Intel Xeon).", "phonopy, phonon density of states from given force constants (12 atoms): 6 s on 1 vCPU (Intel Xeon).", "phonopy, phonon dispersion from given force constants (12 atoms): 1 s on 1 vCPU (Intel Xeon).", "Together these used 4.1 vCPU-hours."]}}